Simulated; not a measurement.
{"formula": "CaYCu2Si2", "space_group": "P-3m1", "property": "Bader charges", "method": {"name": "r²SCAN, with Bader's analysis of the density", "program": "our DFT code", "known_error": "In our tests on over 100 crystals, our DFT code's and VASP's mean charges of an element differed by 0.01 e in the median, and by about 0.3 e at most, in perchlorates, where our DFT code's match a calculation with all the electrons."}, "notes": ["A Bader charge is not an oxidation state: in a salt it's usually smaller, and in an alloy it also counts how the atoms share the space.", "Our own script averages the atoms' charges, and gives any maximum of the density on a bond between two like atoms of a non-metal or metalloid to those atoms.", "Electrons between the atoms, as in an electride, count as an atom's unless the density has a maximum there."], "structure": {"cell": {"a": 4.049, "c": 8.193}, "sites": [["Ca", "1a", 0, 0, 0], ["Y", "1b", 0, 0, 0.5], ["Cu", "2d", "1/3", "2/3", 0.2584], ["Si", "2d", "1/3", "2/3", 0.7394]], "relaxed_in": "r²SCAN", "starting_structure": "a calculated one from the Alexandria database"}, "values": {"mean_charges_e": {"Ca": 1.42, "Y": 1.77, "Cu": -0.65, "Si": -0.95}, "mean_basin_volumes_Å3": {"Ca": 14.0, "Y": 15.4, "Cu": 18.7, "Si": 24.8}}, "ground_state": {"method": "r²SCAN", "program": "our DFT code", "energy_above_hull_meV_per_atom": 0, "magnetic_order": "none"}, "run_times": {"this_property": ["Our DFT code, r²SCAN single point with Bader charges (6 atoms, 882 k-points): 17 s on 4 vCPUs (AMD EPYC)."]}}